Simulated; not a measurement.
{"formula": "La4Pd9Al24", "space_group": "P-1", "property": "electric field gradients and quadrupole couplings", "method": {"name": "r²SCAN", "program": "our DFT code", "known_error": "In our tests on 74 crystals, 83 quadrupole couplings of various elements lay typically 10% from the measured ones, and within 25% four times in five, though small ones can be far off."}, "notes": ["The gradients are for atoms at rest. Vzz is the tensor's principal value of largest size. A coupling is the size of eQVzz/h, for the isotope's tabulated quadrupole moment Q (Stone, IAEA, INDC(NDS)-0833, 2021). A site's number counts its element's sites in the structure's order."], "caution": "Some of these results are doubtful; see the notes after them.", "values": {"sites": {"La1": {"Vzz_1e21_V_per_m2": -0.48, "asymmetry": 0.75, "isotope": "139La", "quadrupole_coupling_size_MHz": 2.38, "highest_NQR_line_MHz": 0.48}, "La2": {"Vzz_1e21_V_per_m2": -0.53, "asymmetry": 0.4, "isotope": "139La", "quadrupole_coupling_size_MHz": 2.65, "highest_NQR_line_MHz": 0.559}, "Pd1": {"Vzz_1e21_V_per_m2": 1.96, "asymmetry": 0.12, "isotope": "105Pd", "quadrupole_coupling_size_MHz": 31.3, "highest_NQR_line_MHz": 9.35}, "Pd2": {"Vzz_1e21_V_per_m2": 1.77, "asymmetry": 0.91, "isotope": "105Pd", "quadrupole_coupling_size_MHz": 28.2, "highest_NQR_line_MHz": 7.56}, "Pd3": {"Vzz_1e21_V_per_m2": 1.7, "asymmetry": 0.8, "isotope": "105Pd", "quadrupole_coupling_size_MHz": 27.1, "highest_NQR_line_MHz": 7.4}, "Pd4": {"Vzz_1e21_V_per_m2": 1.01, "asymmetry": 0.98, "isotope": "105Pd", "quadrupole_coupling_size_MHz": 16.1, "highest_NQR_line_MHz": 4.27}, "Pd5": {"Vzz_1e21_V_per_m2": -2.15, "asymmetry": 0.88, "isotope": "105Pd", "quadrupole_coupling_size_MHz": 34.3, "highest_NQR_line_MHz": 9.26}, "Al1": {"Vzz_1e21_V_per_m2": 1.44, "asymmetry": 0.14, "Vzz_axis": "at 68° to its shortest bond (to Pd)", "isotope": "27Al", "quadrupole_coupling_size_MHz": 5.11, "highest_NQR_line_MHz": 1.53}, "Al2": {"Vzz_1e21_V_per_m2": 4.1, "asymmetry": 0.14, "Vzz_axis": "along c", "isotope": "27Al", "quadrupole_coupling_size_MHz": 14.5, "highest_NQR_line_MHz": 4.34}, "Al3": {"Vzz_1e21_V_per_m2": -1.45, "asymmetry": 0.06, "Vzz_axis": "towards a neighbouring Pd", "isotope": "27Al", "quadrupole_coupling_size_MHz": 5.15, "highest_NQR_line_MHz": 1.54}, "Al4": {"Vzz_1e21_V_per_m2": -1.45, "asymmetry": 0.12, "Vzz_axis": "towards a neighbouring Pd", "isotope": "27Al", "quadrupole_coupling_size_MHz": 5.16, "highest_NQR_line_MHz": 1.54}, "Al5": {"Vzz_1e21_V_per_m2": 1.61, "asymmetry": 0.97, "isotope": "27Al", "quadrupole_coupling_size_MHz": 5.72, "highest_NQR_line_MHz": 1.52}, "Al6": {"Vzz_1e21_V_per_m2": 3.95, "asymmetry": 0.17, "Vzz_axis": "at 87° to its shortest bond (to Pd)", "isotope": "27Al", "quadrupole_coupling_size_MHz": 14.0, "highest_NQR_line_MHz": 4.18}, "Al7": {"Vzz_1e21_V_per_m2": 3.0, "asymmetry": 0.04, "Vzz_axis": "at 75° to its shortest bond (to Pd)", "isotope": "27Al", "quadrupole_coupling_size_MHz": 10.6, "highest_NQR_line_MHz": 3.19}, "Al8": {"Vzz_1e21_V_per_m2": 1.41, "asymmetry": 0.15, "Vzz_axis": "at 67° to its shortest bond (to Pd)", "isotope": "27Al", "quadrupole_coupling_size_MHz": 5.01, "highest_NQR_line_MHz": 1.5}, "Al9": {"Vzz_1e21_V_per_m2": 1.68, "asymmetry": 0.87, "Vzz_axis": "at 85° to its shortest bond (to Pd)", "isotope": "27Al", "quadrupole_coupling_size_MHz": 5.95, "highest_NQR_line_MHz": 1.61}, "Al10": {"Vzz_1e21_V_per_m2": 1.67, "asymmetry": 0.87, "Vzz_axis": "at 85° to its shortest bond (to Pd)", "isotope": "27Al", "quadrupole_coupling_size_MHz": 5.94, "highest_NQR_line_MHz": 1.6}, "Al11": {"Vzz_1e21_V_per_m2": 4.08, "asymmetry": 0.15, "Vzz_axis": "at 85° to its shortest bond (to Pd)", "isotope": "27Al", "quadrupole_coupling_size_MHz": 14.5, "highest_NQR_line_MHz": 4.32}, "Al12": {"Vzz_1e21_V_per_m2": -0.65, "asymmetry": 0.23, "Vzz_axis": "at 16° to its shortest bond (to Pd)", "isotope": "27Al", "quadrupole_coupling_size_MHz": 2.3, "highest_NQR_line_MHz": 0.683}}}, "structure": {"cell": {"a": 7.605, "b": 7.604, "c": 13.364, "alpha": 84.61, "beta": 79.08, "gamma": 60.19}, "sites": [["La", "2i", 0.0625, 0.3322, 0.8078], ["La", "2i", 0.2681, 0.9985, 0.1921], ["Pd", "1a", 0, 0, 0], ["Pd", "2i", 0.1164, 0.0051, 0.6351], ["Pd", "2i", 0.2064, 0.333, 0.3649], ["Pd", "2i", 0.329, 0.329, 0.0002], ["Pd", "2i", 0.4542, 0.3276, 0.6357], ["Al", "2i", 0.0214, 0.6665, 0.9475], ["Al", "2i", 0.1232, 0.6655, 0.6619], ["Al", "2i", 0.1469, 0.3333, 0.5582], ["Al", "2i", 0.186, 1.0002, 0.4418], ["Al", "2i", 0.1974, 0.8646, 0.8136], ["Al", "2i", 0.2314, 0.6563, 0.3389], ["Al", "2i", 0.3222, 0.6646, 0.0396], ["Al", "2i", 0.3511, 0.996, 0.9473], ["Al", "2i", 0.3978, 0.463, 0.816], ["Al", "2i", 0.4019, 0.3366, 0.1844], ["Al", "2i", 0.4465, 0.9902, 0.6623], ["Al", "2i", 0.4801, 0.6666, 0.5589]], "relaxed_in": "r²SCAN", "starting_structure": "a guess, made by putting other elements into another crystal's structure, and relaxing or resizing it with learned potentials"}, "ground_state": {"method": "r²SCAN", "program": "our DFT code", "energy_above_hull_meV_per_atom": 0, "magnetic_order": "none"}, "notes_on_the_results": {"notes": ["By Löwdin's projections, Al11's p orbital along the axis of Vzz holds 0.54 electrons, and the two across it 0.79 each on average; Al2's p orbital along the axis of Vzz holds 0.54 electrons, and the two across it 0.79 each on average; Al6's p orbital along the axis of Vzz holds 0.54 electrons, and the two across it 0.79 each on average. These counts move charge from anions to cations, so they compare only between sites with like neighbours, and to about 0.03 electron. In our tests such counts followed large changes of a gradient, but not always those of about 10%.", "The gradient at Pd1, Pd2, Pd3, Pd4 and Pd5 is what is left of large parts that cancel. In our repeats of gradients over 0.3 × 10²¹ V/m² that passed our other checks, our DFT code's and VASP's sizes differed by over a quarter at 3 of 36 sites of Pd and 12 of 55 of Pt.", "At La1, La2, Pd1, Pd2, Pd3, Pd4 and Pd5, a coarser mesh of k-points may change the gradient by up to a quarter, or by 0.04 × 10²¹ V/m² where it is small.", "Where the asymmetry is near 1, Vzz's sign and axis say little."]}, "run_times": {"this_property": ["Our DFT code, r²SCAN single point with electric field gradients, 2 runs (37 atoms): 37 s (108 k-points) and 1.7 min (168 k-points) on 16 vCPUs.", "Our DFT code, r²SCAN single point (37 atoms, 168 k-points): 2.4 min on 16 vCPUs (Intel Xeon).", "Together these used 75 vCPU-minutes."]}}